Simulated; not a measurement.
{"formula": "TaFe2B", "space_group": "Cmcm", "property": "plasma frequency and Fermi velocity", "method": {"name": "r²SCAN", "program": "The DFT code and BoltzTraP2 26.3.1", "known_error": "In our tests on 28 metals, its plasma frequencies missed the measured ones by 13% in the median and were mostly too high, most of all in the magnets Fe and FeSn, at 1.7 and 2.6 times the measured."}, "notes": ["BoltzTraP2 interpolated the bands from 520 irreducible k-points. The sums over the Fermi surface are at 300 K, without spin–orbit coupling. The plasma frequency is Drude's, unscreened. All electrons are taken to have one mean free path λ, which isn't calculated. Correlations that make electrons heavier are left out.", "These are the figures of the magnetic order that is given, and can change much with that order.", "The remaining notes are on the crystal's structure and ground state.", "r²SCAN puts the magnetic metals Cr, Fe and Co too low in energy beside many of their compounds, so one that has been made can seem unstable, most of all where that element is among its competing phases.", "r²SCAN can give a metal moments that are too large, or that the real one lacks, and can choose the wrong order."], "caution": "The crystal's structure or ground state is in some doubt; see the notes after the results.", "structure": {"cell": {"a": 3.074, "b": 8.764, "c": 6.569}, "sites": [["Ta", "4c", 0, 0.0544, 0.25], ["Fe", "8f", 0, 0.3487, 0.0537], ["B", "4c", 0, 0.7699, 0.25]], "relaxed_in": "r²SCAN", "starting_structure": "a calculated one from the Alexandria database"}, "values": {"plasma_frequency_eV": 1.95, "rms_fermi_velocity_1e5_m_per_s": 1.72, "resistivity_times_mean_free_path_1e-16_ohm_m2": 25.2, "lowest_plasma_frequency_eV": 1.13, "highest_plasma_frequency_eV": 2.27, "resistivity_times_mean_free_path_along_best_axis_1e-16_ohm_m2": 19.0, "resistivity_times_mean_free_path_along_worst_axis_1e-16_ohm_m2": 57.9}, "ground_state": {"method": "r²SCAN", "program": "dft", "energy_above_hull_meV_per_atom": 89, "magnetic_order": "antiferromagnetic"}, "notes_on_the_results": {"notes": ["The plasma frequency is 2.27 eV along c, 2.23 along a and 1.13 along b, with a root mean square of 1.95. On their own k-mesh, these sums have 0.54 states per eV and atom at the Fermi level.", "The resistivity times λ is 19.0 × 10⁻¹⁶ Ω m² along c, 20.4 along a and 57.9 along b, with a harmonic mean of 25.2.", "The remaining notes are on the crystal's structure and ground state.", "Against the structure on which the magnetic orders were first compared, the lowest one's relaxation strains the crystal by up to 1.4% and shifts atoms by up to 0.06 Å."]}, "run_times": {"this_property": ["r²SCAN single point with band energies, 6 runs (16 atoms, 480 k-points, spin-polarised): from 25 s (bands at 90 k-points) to 44 s (bands at 320 k-points) on 16 vCPUs (AMD EPYC), summing to 3.4 min.", "BoltzTraP2, band interpolation and Boltzmann transport, 3 runs (16 atoms, 16 bands): from 7 s (90 irreducible k-points) to 8 s (520 irreducible k-points) on 4 vCPUs (Intel Xeon), summing to 22 s.", "Together these used 55 vCPU-minutes."]}}